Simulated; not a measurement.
{"material": "amorphous Y₀.₈Be₀.₂O₁.₄ on Si", "family": "amorphous insulators on silicon, germanium and other cubic channels", "design": {"channel": "Si", "host": "Y", "guest": "Be", "share": 0.2, "nitrogen": 0}, "what": "one periodic stack of amorphous Y₀.₈Be₀.₂O₁.₄ and Si(001), with two interfaces", "formula": "Be10Y40O86Si88", "method": "A stack is periodic, with two abrupt interfaces on Si(001), and has no native oxide, interlayer, hydrogen or fixed charge. The insulator has just enough extra anions to take the electrons of the faces' cut bonds. The insulator was melted and quenched between the faces by the learned potential PET-MAD, with every mass set to 25 u, under restraints that keep the channel whole, its back bonds free of anions, the anions apart and the film unpolarised. Then r²SCAN relaxed it for up to about eight steps at one k-point, with the channel's inner planes held, and lined up the two sides by the potentials at their atoms. The insulator's edges are medians over 6 cells of the glass alone, which PET-MAD quenched and r²SCAN relaxed. They are from PBE0 with 1/ε∞ of exact exchange, in one snapshot of PET-MAD's zero-point and 300 K vibrations. The channel's edges are HSE06's at r²SCAN's lattice, with the valence edge raised as spin–orbit coupling raises r²SCAN's. The code is our DFT code, but for the channel's lattice and spin–orbit shift and the glass's ε∞, which are VASP's.", "check_against_measurements": {"summary": "This method failed its check, against internal photoemission from one group on 12 channels and photoemission from seven groups on silicon. Between channels, a change in the insulator's conduction edge over the channel's valence edge was 0.68 eV off (root mean square), where 0.5 was allowed and predicting no change gives 0.70. A change of insulator was 0.69 eV off for electrons, against 0.64, and 0.87 for holes, against 0.92. Without silica, both were about twice as far off as predicting no change. Against internal photoemission, the conduction edges of insulators other than silica lay 0.5 eV too low on silicon, on average, and 0.5 eV too high on germanium. Barriers for holes were 0.7 eV too high on average, and Al₂O₃'s and HfO₂'s on silicon 0.9 to 2.3 eV too high. Nine of the alloy channels weren't compared, SiGe among them. The channel's gap, which the barrier for electrons subtracts, is unchecked, as are the density, the permittivity and the bonds.", "properties": {}}, "caveats": ["The potential feels no long-range field, and it sets where the ions near the interface end up, and so the interface's dipole. Melting eight pairs again in r²SCAN moved their mean barriers by up to 0.7 eV, and the standard errors leave that out.", "A stack has a gap if r²SCAN gives it over 0.3 eV at its one k-point. The others are averaged in, and the mean is unsound if they are the majority.", "By our own rule, a cell is partly crystallised if its cations' strongest Bragg peak is over half a perfect crystal's. Glassy ones have 0.15 to 0.4 of it, and some lie between.", "The hybrid's gaps of these glasses can miss those of real films by about 2 eV either way. Silica's is 9.9 eV against a measured 8.9 (Afanas'ev and Stesmans, 2000)."], "against_photoemission": "This very pair wasn't compared. In the check's Y₂O₃ on Si, the insulator's conduction edge over the channel's valence edge is 0.13 eV below the median of 2 series of measurements (whose values span 0.4 eV), and the barrier for holes is 0.14 eV below the median of 2 series of measurements (whose values span 0.8 eV). This design may miss by another amount.", "this_stack": {"electron_barrier_ev": 2.091, "hole_barrier_ev": 2.814, "r2scan_gap_at_one_k_point_ev": 1.181}, "mean_of_all_stacks": {"electron_barrier_ev": 2.03, "hole_barrier_ev": 2.875, "percent_with_a_gap": 90.0}, "partly_crystallised": false, "strongest_bragg_peak_of_the_cations": 0.197, "mean_atom_of_the_channel_faces": {"bonds_to_insulator_anions": 2.0, "bonds_to_insulator_cations": 0.0, "bonds_along_the_face": 0.0, "share_with_under_four_bonds": 0.0}, "largest_force_left_ev_angstrom": 0.052, "quench_ps": 13.8, "structure_from_learned_potential": {"lattice_angstrom": [[10.88, 0.0, 0.0], [0.0, 10.88, 0.0], [0.0, 0.0, 31.476]], "sites_fractional": [["Si", 0.0251, 0.0201, 0.4336], ["Si", 0.2347, 0.2235, 0.4331], ["Si", 0.9926, 0.4719, 0.4375], ["Si", 0.2885, 0.7548, 0.4335], ["Si", 0.489, 0.9746, 0.4308], ["Si", 0.7858, 0.2643, 0.4343], ["Si", 0.5313, 0.5123, 0.433], ["Si", 0.7401, 0.7181, 0.4362], ["Si", 0.1282, 0.3686, 0.3905], ["Si", 0.378, 0.1191, 0.3896], ["Si", 0.1321, 0.8668, 0.394], ["Si", 0.3894, 0.6192, 0.388], ["Si", 0.6379, 0.37, 0.3909], ["Si", 0.8865, 0.1251, 0.3884], ["Si", 0.6362, 0.8669, 0.3906], ["Si", 0.8827, 0.6147, 0.3926], ["Si", 0.0032, 0.2523, 0.3447], ["Si", 0.2486, 0.9959, 0.3468], ["Si", 0.0019, 0.7483, 0.3488], ["Si", 0.2513, 0.4993, 0.3471], ["Si", 0.5031, 0.25, 0.3475], ["Si", 0.7529, 0.0012, 0.347], ["Si", 0.5051, 0.7516, 0.3452], ["Si", 0.7537, 0.5001, 0.3464], ["Si", 0.125, 0.125, 0.3024], ["Si", 0.375, 0.375, 0.3024], ["Si", 0.125, 0.625, 0.3024], ["Si", 0.375, 0.875, 0.3024], ["Si", 0.625, 0.125, 0.3024], ["Si", 0.875, 0.375, 0.3024], ["Si", 0.625, 0.625, 0.3024], ["Si", 0.875, 0.875, 0.3024], ["Si", 0.0, 0.0, 0.2592], ["Si", 0.25, 0.25, 0.2592], ["Si", 0.0, 0.5, 0.2592], ["Si", 0.25, 0.75, 0.2592], ["Si", 0.5, 0.0, 0.2592], ["Si", 0.75, 0.25, 0.2592], ["Si", 0.5, 0.5, 0.2592], ["Si", 0.75, 0.75, 0.2592], ["Si", 0.125, 0.375, 0.216], ["Si", 0.375, 0.125, 0.216], ["Si", 0.125, 0.875, 0.216], ["Si", 0.375, 0.625, 0.216], ["Si", 0.625, 0.375, 0.216], ["Si", 0.875, 0.125, 0.216], ["Si", 0.625, 0.875, 0.216], ["Si", 0.875, 0.625, 0.216], ["Si", 0.0, 0.25, 0.1728], ["Si", 0.25, 0.0, 0.1728], ["Si", 0.0, 0.75, 0.1728], ["Si", 0.25, 0.5, 0.1728], ["Si", 0.5, 0.25, 0.1728], ["Si", 0.75, 0.0, 0.1728], ["Si", 0.5, 0.75, 0.1728], ["Si", 0.75, 0.5, 0.1728], ["Si", 0.125, 0.125, 0.1296], ["Si", 0.375, 0.375, 0.1296], ["Si", 0.125, 0.625, 0.1296], ["Si", 0.375, 0.875, 0.1296], ["Si", 0.625, 0.125, 0.1296], ["Si", 0.875, 0.375, 0.1296], ["Si", 0.625, 0.625, 0.1296], ["Si", 0.875, 0.875, 0.1296], ["Si", 0.0023, 0.0018, 0.0861], ["Si", 0.2445, 0.2556, 0.0836], ["Si", 0.996, 0.508, 0.0842], ["Si", 0.2458, 0.7541, 0.0846], ["Si", 0.5004, 0.0041, 0.0843], ["Si", 0.7492, 0.2479, 0.0871], ["Si", 0.4989, 0.5052, 0.0875], ["Si", 0.7436, 0.7542, 0.0835], ["Si", 0.1221, 0.3908, 0.0379], ["Si", 0.3746, 0.1306, 0.041], ["Si", 0.1209, 0.881, 0.0394], ["Si", 0.3856, 0.6386, 0.0428], ["Si", 0.6222, 0.3756, 0.0468], ["Si", 0.8819, 0.132, 0.0434], ["Si", 0.6265, 0.8871, 0.0369], ["Si", 0.8672, 0.6301, 0.0389], ["Si", 0.9696, 0.2817, 0.9973], ["Si", 0.2645, 0.9944, 0.9967], ["Si", 0.9745, 0.7749, 0.9956], ["Si", 0.2824, 0.5015, 0.9993], ["Si", 0.4855, 0.2773, 1.0], ["Si", 0.7808, 0.9978, 0.9966], ["Si", 0.476, 0.7866, 0.9936], ["Si", 0.7503, 0.4805, 0.0001], ["Y", 0.7404, 0.9689, 0.6044], ["Y", 0.6334, 0.6699, 0.6594], ["Be", 0.8763, 0.6498, 0.8392], ["O", 0.4747, 0.4284, 0.7875], ["Y", 0.5511, 0.1432, 0.6809], ["O", 0.1682, 0.0473, 0.6075], ["O", 0.1454, 0.3105, 0.6365], ["O", 0.4759, 0.9719, 0.7947], ["O", 0.0653, 0.4178, 0.8125], ["O", 0.7892, 0.1016, 0.8625], ["O", 0.3831, 0.8473, 0.8791], ["O", 0.9748, 0.8492, 0.5629], ["O", 0.1849, 0.8942, 0.5178], ["Be", 0.5, 0.8416, 0.9051], ["Y", 0.0481, 0.3339, 0.7474], ["Be", 0.4778, 0.2797, 0.7764], ["Y", 0.7994, 0.1625, 0.7646], ["O", 0.3879, 0.8674, 0.4479], ["O", 0.2033, 0.5789, 0.5575], ["O", 0.282, 0.5649, 0.9524], ["Y", 0.1416, 0.6375, 0.9037], ["O", 0.9544, 0.7444, 0.6978], ["Y", 0.7526, 0.6918, 0.5572], ["O", 0.5461, 0.2559, 0.9539], ["Y", 0.5807, 0.0812, 0.842], ["O", 0.9874, 0.5852, 0.8594], ["O", 0.3789, 0.8152, 0.5852], ["O", 0.6309, 0.6186, 0.4484], ["Y", 0.8425, 0.9093, 0.7095], ["O", 0.1695, 0.1831, 0.7174], ["O", 0.3654, 0.8864, 0.9847], ["O", 0.616, 0.2249, 0.7913], ["O", 0.8488, 0.3707, 0.9828], ["O", 0.735, 0.1963, 0.4768], ["Be", 0.922, 0.3322, 0.8192], ["Y", 0.0554, 0.1351, 0.6606], ["Y", 0.8349, 0.6023, 0.7438], ["O", 0.2923, 0.2828, 0.4755], ["O", 0.9525, 0.9885, 0.4771], ["O", 0.8839, 0.3601, 0.8673], ["O", 0.8997, 0.9748, 0.7697], ["Y", 0.3076, 0.0776, 0.7607], ["Y", 0.2756, 0.4034, 0.8349], ["O", 0.11, 0.602, 0.6394], ["O", 0.3852, 0.3645, 0.8958], ["O", 0.8726, 0.8824, 0.9778], ["O", 0.133, 0.1191, 0.4474], ["O", 0.3843, 0.0965, 0.5453], ["Y", 0.3557, 0.9634, 0.6321], ["O", 0.3808, 0.3667, 0.554], ["O", 0.845, 0.7865, 0.8498], ["O", 0.4735, 0.4509, 0.4751], ["O", 0.6705, 0.8786, 0.5476], ["Be", 0.3444, 0.1796, 0.8557], ["Y", 0.2826, 0.4779, 0.5024], ["O", 0.8858, 0.3689, 0.4539], ["O", 0.5124, 0.7442, 0.9452], ["O", 0.4992, 0.7139, 0.7859], ["O", 0.2385, 0.801, 0.6613], ["O", 0.8362, 0.08, 0.5524], ["O", 0.1298, 0.4281, 0.8938], ["O", 0.2193, 0.0578, 0.9527], ["O", 0.2058, 0.9549, 0.8045], ["O", 0.7915, 0.7705, 0.4809], ["Y", 0.117, 0.634, 0.7123], ["O", 0.2312, 0.4626, 0.7328], ["O", 0.9389, 0.6118, 0.5648], ["O", 0.6783, 0.0339, 0.723], ["O", 0.3682, 0.2214, 0.8098], ["Y", 0.3046, 0.6503, 0.6185], ["Y", 0.4935, 0.2388, 0.5089], ["Y", 0.9857, 0.771, 0.6275], ["Y", 0.826, 0.9287, 0.8998], ["O", 0.4025, 0.4907, 0.6523], ["O", 0.0108, 0.2335, 0.9512], ["Y", 0.0162, 0.8668, 0.8116], ["Y", 0.6347, 0.7286, 0.8368], ["Y", 0.2087, 0.9795, 0.885], ["O", 0.9615, 0.195, 0.8084], ["O", 0.0628, 0.2543, 0.5507], ["O", 0.7778, 0.7724, 0.6226], ["O", 0.3704, 0.3773, 0.9879], ["Be", 0.3273, 0.8052, 0.7016], ["O", 0.0652, 0.5263, 0.4782], ["O", 0.5692, 0.5702, 0.8671], ["O", 0.462, 0.7288, 0.6912], ["O", 0.8325, 0.369, 0.7801], ["O", 0.8753, 0.3673, 0.6048], ["O", 0.2643, 0.6795, 0.4771], ["O", 0.2111, 0.185, 0.8703], ["Y", 0.2057, 0.2764, 0.9299], ["O", 0.6215, 0.579, 0.5949], ["O", 0.6463, 0.2882, 0.6512], ["Y", 0.5455, 0.874, 0.739], ["Y", 0.4154, 0.574, 0.7413], ["O", 0.5406, 0.026, 0.4764], ["Y", 0.6579, 0.4137, 0.823], ["O", 0.7073, 0.5236, 0.6959], ["Be", 0.0803, 0.5748, 0.8154], ["O", 0.4394, 0.1278, 0.8864], ["Y", 0.3794, 0.9088, 0.5247], ["O", 0.2778, 0.7312, 0.7431], ["Be", 0.9302, 0.1097, 0.8457], ["Y", 0.8382, 0.2744, 0.5437], ["O", 0.1426, 0.8008, 0.8655], ["Y", 0.5407, 0.3948, 0.6031], ["O", 0.9685, 0.4803, 0.7103], ["Be", 0.4946, 0.2589, 0.9044], ["O", 0.567, 0.9853, 0.6373], ["O", 0.7686, 0.596, 0.8114], ["O", 0.6362, 0.2945, 0.5514], ["O", 0.3767, 0.9559, 0.7069], ["O", 0.7568, 0.0676, 0.9517], ["Y", 0.3151, 0.7834, 0.816], ["O", 0.031, 0.717, 0.9535], ["O", 0.0202, 0.6671, 0.7815], ["Y", 0.0509, 0.0227, 0.5445], ["O", 0.2297, 0.5949, 0.8296], ["Y", 0.0808, 0.7121, 0.5212], ["Y", 0.7796, 0.2558, 0.916], ["Y", 0.8179, 0.3734, 0.6703], ["Be", 0.007, 0.4406, 0.8671], ["Y", 0.2562, 0.2206, 0.5812], ["O", 0.6238, 0.8896, 0.8834], ["O", 0.4321, 0.2342, 0.7298], ["O", 0.385, 0.189, 0.6383], ["Y", 0.3014, 0.3291, 0.683], ["O", 0.6696, 0.5146, 0.9593], ["O", 0.9992, 0.0037, 0.8684], ["O", 0.7104, 0.7645, 0.7233], ["O", 0.9182, 0.9812, 0.6483], ["Y", 0.4948, 0.5257, 0.926], ["Y", 0.751, 0.9805, 0.4964], ["O", 0.9083, 0.2191, 0.7055], ["O", 0.619, 0.2918, 0.8784], ["Y", 0.0516, 0.4579, 0.5934]]}, "structure_after_r2scan": {"lattice_angstrom": [[10.88, 0.0, 0.0], [0.0, 10.88, 0.0], [0.0, 0.0, 31.476]], "sites_fractional": [["Si", 0.0192, 0.0169, 0.4337], ["Si", 0.2292, 0.219, 0.4328], ["Si", 0.993, 0.4676, 0.4351], ["Si", 0.2856, 0.752, 0.4345], ["Si", 0.4837, 0.9739, 0.4313], ["Si", 0.7856, 0.2625, 0.4349], ["Si", 0.5286, 0.5091, 0.4337], ["Si", 0.7366, 0.7146, 0.4366], ["Si", 0.1276, 0.3648, 0.3891], ["Si", 0.3751, 0.1173, 0.3896], ["Si", 0.1286, 0.8638, 0.395], ["Si", 0.387, 0.617, 0.3889], ["Si", 0.6357, 0.3671, 0.3919], ["Si", 0.8834, 0.123, 0.3884], ["Si", 0.6331, 0.8657, 0.3917], ["Si", 0.8804, 0.6137, 0.3927], ["Si", 0.0009, 0.2494, 0.3442], ["Si", 0.246, 0.9934, 0.347], ["Si", 0.0, 0.747, 0.3485], ["Si", 0.2505, 0.4982, 0.3468], ["Si", 0.5016, 0.2487, 0.3476], ["Si", 0.7505, 0.9991, 0.347], ["Si", 0.503, 0.7497, 0.3456], ["Si", 0.7515, 0.4977, 0.3467], ["Si", 0.125, 0.125, 0.3024], ["Si", 0.375, 0.375, 0.3024], ["Si", 0.125, 0.625, 0.3024], ["Si", 0.375, 0.875, 0.3024], ["Si", 0.625, 0.125, 0.3024], ["Si", 0.875, 0.375, 0.3024], ["Si", 0.625, 0.625, 0.3024], ["Si", 0.875, 0.875, 0.3024], ["Si", 0.0, 0.0, 0.2592], ["Si", 0.25, 0.25, 0.2592], ["Si", 0.0, 0.5, 0.2592], ["Si", 0.25, 0.75, 0.2592], ["Si", 0.5, 0.0, 0.2592], ["Si", 0.75, 0.25, 0.2592], ["Si", 0.5, 0.5, 0.2592], ["Si", 0.75, 0.75, 0.2592], ["Si", 0.125, 0.375, 0.216], ["Si", 0.375, 0.125, 0.216], ["Si", 0.125, 0.875, 0.216], ["Si", 0.375, 0.625, 0.216], ["Si", 0.625, 0.375, 0.216], ["Si", 0.875, 0.125, 0.216], ["Si", 0.625, 0.875, 0.216], ["Si", 0.875, 0.625, 0.216], ["Si", 0.0, 0.25, 0.1728], ["Si", 0.25, 0.0, 0.1728], ["Si", 0.0, 0.75, 0.1728], ["Si", 0.25, 0.5, 0.1728], ["Si", 0.5, 0.25, 0.1728], ["Si", 0.75, 0.0, 0.1728], ["Si", 0.5, 0.75, 0.1728], ["Si", 0.75, 0.5, 0.1728], ["Si", 0.125, 0.125, 0.1296], ["Si", 0.375, 0.375, 0.1296], ["Si", 0.125, 0.625, 0.1296], ["Si", 0.375, 0.875, 0.1296], ["Si", 0.625, 0.125, 0.1296], ["Si", 0.875, 0.375, 0.1296], ["Si", 0.625, 0.625, 0.1296], ["Si", 0.875, 0.875, 0.1296], ["Si", 0.0004, 0.0027, 0.0865], ["Si", 0.2429, 0.2566, 0.0841], ["Si", 0.9936, 0.5087, 0.0841], ["Si", 0.2442, 0.755, 0.0849], ["Si", 0.4986, 0.004, 0.0846], ["Si", 0.7466, 0.2497, 0.0874], ["Si", 0.4972, 0.5061, 0.0874], ["Si", 0.743, 0.7539, 0.0835], ["Si", 0.1175, 0.3886, 0.0383], ["Si", 0.3706, 0.1301, 0.0418], ["Si", 0.1175, 0.8808, 0.04], ["Si", 0.3807, 0.6371, 0.0428], ["Si", 0.6178, 0.3752, 0.0465], ["Si", 0.8771, 0.1311, 0.0442], ["Si", 0.6225, 0.8849, 0.0373], ["Si", 0.8643, 0.6292, 0.0382], ["Si", 0.9638, 0.2787, 0.9981], ["Si", 0.2602, 0.9941, 0.9979], ["Si", 0.9711, 0.7772, 0.996], ["Si", 0.275, 0.5003, 0.9998], ["Si", 0.4786, 0.2765, 0.0004], ["Si", 0.7749, 0.9977, 0.9977], ["Si", 0.4694, 0.7847, 0.9941], ["Si", 0.7449, 0.479, 0.9997], ["Y", 0.7143, 0.9623, 0.6043], ["Y", 0.6131, 0.6767, 0.6585], ["Be", 0.8569, 0.6471, 0.8399], ["O", 0.448, 0.4257, 0.7875], ["Y", 0.5257, 0.1405, 0.6807], ["O", 0.1369, 0.0349, 0.6094], ["O", 0.1402, 0.3169, 0.6306], ["O", 0.4477, 0.9652, 0.7952], ["O", 0.0456, 0.4162, 0.8128], ["O", 0.7657, 0.0998, 0.8617], ["O", 0.3597, 0.8468, 0.881], ["O", 0.9548, 0.8175, 0.5651], ["O", 0.1653, 0.8806, 0.52], ["Be", 0.4792, 0.8388, 0.9059], ["Y", 0.0206, 0.3329, 0.7478], ["Be", 0.4509, 0.2764, 0.777], ["Y", 0.772, 0.1628, 0.7673], ["O", 0.3823, 0.8675, 0.4491], ["O", 0.1869, 0.5678, 0.5588], ["O", 0.2698, 0.561, 0.9525], ["Y", 0.1298, 0.6366, 0.9027], ["O", 0.9384, 0.7605, 0.7011], ["Y", 0.7582, 0.6892, 0.5595], ["O", 0.5348, 0.2538, 0.9535], ["Y", 0.558, 0.0718, 0.8415], ["O", 0.9694, 0.5831, 0.8601], ["O", 0.3571, 0.8074, 0.5873], ["O", 0.6269, 0.6161, 0.4493], ["Y", 0.8149, 0.9197, 0.7098], ["O", 0.1381, 0.1919, 0.7134], ["O", 0.3625, 0.8881, 0.9855], ["O", 0.5875, 0.2233, 0.793], ["O", 0.843, 0.3674, 0.9837], ["O", 0.7379, 0.196, 0.4784], ["Be", 0.9013, 0.3287, 0.8209], ["Y", 0.0109, 0.1643, 0.6519], ["Y", 0.8107, 0.6137, 0.7437], ["O", 0.2853, 0.2787, 0.4758], ["O", 0.9426, 0.9845, 0.4767], ["O", 0.8717, 0.3553, 0.8693], ["O", 0.8658, 0.9728, 0.7723], ["Y", 0.2748, 0.0799, 0.7585], ["Y", 0.2561, 0.4031, 0.8353], ["O", 0.079, 0.6112, 0.6389], ["O", 0.3696, 0.3634, 0.8956], ["O", 0.8664, 0.8832, 0.9788], ["O", 0.1271, 0.1159, 0.4478], ["O", 0.3673, 0.0834, 0.5458], ["Y", 0.3289, 0.9609, 0.633], ["O", 0.3676, 0.356, 0.5537], ["O", 0.825, 0.7835, 0.851], ["O", 0.4688, 0.4476, 0.4759], ["O", 0.6561, 0.8694, 0.5473], ["Be", 0.324, 0.1766, 0.8554], ["Y", 0.2771, 0.4741, 0.5017], ["O", 0.8864, 0.3678, 0.4522], ["O", 0.5001, 0.7401, 0.9453], ["O", 0.4787, 0.7121, 0.7851], ["O", 0.2062, 0.8013, 0.6623], ["O", 0.8195, 0.0665, 0.5531], ["O", 0.1163, 0.4269, 0.8937], ["O", 0.2114, 0.0563, 0.9541], ["O", 0.1795, 0.9548, 0.8023], ["O", 0.7889, 0.7674, 0.4814], ["Y", 0.0922, 0.6337, 0.7139], ["O", 0.2094, 0.4639, 0.7304], ["O", 0.9142, 0.5633, 0.5518], ["O", 0.6488, 0.0368, 0.7253], ["O", 0.3387, 0.2192, 0.8089], ["Y", 0.2802, 0.646, 0.6196], ["Y", 0.4819, 0.2294, 0.5098], ["Y", 0.9949, 0.8102, 0.6344], ["Y", 0.8043, 0.9279, 0.9001], ["O", 0.3806, 0.4863, 0.6488], ["O", 0.0046, 0.2301, 0.9521], ["Y", 0.9931, 0.8656, 0.8115], ["Y", 0.6143, 0.7285, 0.8364], ["Y", 0.1823, 0.9775, 0.8874], ["O", 0.942, 0.1928, 0.8085], ["O", 0.0409, 0.2195, 0.5506], ["O", 0.7676, 0.7749, 0.6252], ["O", 0.3652, 0.3776, 0.9884], ["Be", 0.2998, 0.8041, 0.7019], ["O", 0.0731, 0.5203, 0.4746], ["O", 0.5466, 0.5714, 0.8665], ["O", 0.4328, 0.7268, 0.6895], ["O", 0.8083, 0.3649, 0.7828], ["O", 0.8827, 0.323, 0.6153], ["O", 0.2652, 0.6808, 0.4797], ["O", 0.1936, 0.179, 0.8722], ["Y", 0.1948, 0.2768, 0.9309], ["O", 0.6233, 0.571, 0.5973], ["O", 0.6173, 0.2908, 0.6525], ["Y", 0.5174, 0.874, 0.7382], ["Y", 0.3926, 0.5735, 0.7415], ["O", 0.5343, 0.0299, 0.4765], ["Y", 0.6334, 0.4142, 0.8227], ["O", 0.6781, 0.5307, 0.6983], ["Be", 0.0598, 0.5729, 0.8159], ["O", 0.4254, 0.1318, 0.8851], ["Y", 0.3591, 0.8948, 0.5255], ["O", 0.2543, 0.7308, 0.7435], ["Be", 0.9072, 0.1081, 0.8458], ["Y", 0.8281, 0.2626, 0.546], ["O", 0.1224, 0.8002, 0.8636], ["Y", 0.5231, 0.3958, 0.6019], ["O", 0.9404, 0.4832, 0.7109], ["Be", 0.48, 0.2606, 0.9036], ["O", 0.5453, 0.9734, 0.6407], ["O", 0.7481, 0.5959, 0.8113], ["O", 0.6242, 0.2833, 0.5539], ["O", 0.3472, 0.9533, 0.7071], ["O", 0.7463, 0.0672, 0.9528], ["Y", 0.294, 0.7887, 0.8159], ["O", 0.0294, 0.726, 0.9529], ["O", 0.9969, 0.664, 0.782], ["Y", 0.0277, 0.0074, 0.5447], ["O", 0.2098, 0.5947, 0.8285], ["Y", 0.0656, 0.6943, 0.5201], ["Y", 0.7607, 0.2582, 0.9176], ["Y", 0.7854, 0.3754, 0.6738], ["Be", 0.992, 0.438, 0.8678], ["Y", 0.2371, 0.2108, 0.5787], ["O", 0.6017, 0.888, 0.8834], ["O", 0.4071, 0.2304, 0.7297], ["O", 0.3594, 0.1752, 0.6385], ["Y", 0.2793, 0.3258, 0.6816], ["O", 0.6664, 0.5082, 0.9575], ["O", 0.9762, 0.0021, 0.8688], ["O", 0.6867, 0.7709, 0.7222], ["O", 0.8923, 0.993, 0.6481], ["Y", 0.4856, 0.5198, 0.9266], ["Y", 0.738, 0.973, 0.4957], ["O", 0.8761, 0.2217, 0.7076], ["O", 0.604, 0.3036, 0.88], ["Y", 0.031, 0.4626, 0.5961]]}, "definitions": "The barrier for holes is the channel's valence edge less the insulator's, and that for electrons is the insulator's conduction edge less the channel's. By our own rule, the glass's valence edge passes over one filled level for every 20 anions, which in oxides usually puts it 0.2 to 0.7 eV under the highest, and with nitrogen can put it further. Its conduction edge passes over up to as many empty levels that are spread over fewer than ten atoms.", "run_times": ["r²SCAN and HSE06 on the channel's crystal in our DFT code (8 atoms): 26 s on 16 vCPUs (Intel Xeon).", "melt, quench and vibrations of the glass with PET-MAD, 6 runs (108 atoms): 1,020 to 1,304 s each on 4 vCPUs (Intel Xeon).", "r²SCAN relaxation of the glass in our DFT code, 6 runs (108 atoms): 261 to 373 s each on 16 vCPUs (Intel Xeon).", "levels of the glass in our DFT code, once with HSE06 and twice with dielectric-dependent PBE0, 6 runs (108 atoms): 363 to 672 s each on 16 vCPUs (AMD EPYC, Intel Xeon).", "melt and quench of the insulator on the channel with PET-MAD, 10 runs (224 atoms): 457 to 1,661 s each on 16 vCPUs (AMD EPYC, Intel Xeon).", "r²SCAN relaxation of the stack in our DFT code, 10 runs (224 atoms): 122 to 315 s each on 16 vCPUs (AMD EPYC, Intel Xeon)."]}